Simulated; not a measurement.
{"formula": "Mg3(PO4)2", "space_group": "P2_1/c", "property": "relaxed structure and ground state", "method": {"name": "RPBE", "program": "dft", "in_general": "The crystal is relaxed with density functional theory in a plane-wave PAW code, using RPBE, a GGA functional, with spin. DFT starts from a learned potential's guess (PET-MAD or PET-OMat) where that lies near the starting structure, and from the starting structure too where the guess goes far. A few collinear magnetic orders are tried wherever a moment survives, and the relaxation keeps the starting symmetry unless such an order lowers it. All this is at 0 K, for perfectly ordered crystals, without zero-point energy, spin–orbit coupling, a Hubbard U or long-range dispersion forces."}, "values": {"volume_Å3_per_atom": 13.2, "density_g_per_cm3": 2.54, "formation_energy_eV_per_atom": -2.472, "band_gap_eV": 5.14, "least_direct_gap_eV": 5.16, "magnetic_order": "none"}, "structure": {"cell": {"a": 5.16, "b": 8.473, "c": 9.062, "beta": 119.96}, "sites": [["Mg", "2a", 0, 0, 0], ["Mg", "4e", 0.0217, 0.1446, 0.6091], ["P", "4e", 0.3239, 0.6946, 0.2948], ["O", "4e", 0.1708, 0.6394, 0.7346], ["O", "4e", 0.185, 0.5766, 0.1414], ["O", "4e", 0.2446, 0.6449, 0.4332], ["O", "4e", 0.3322, 0.1988, 0.1304]], "relaxed_in": "RPBE", "starting_structure": "a measured one from the Crystallography Open Database", "before_relaxation": {"space_group": "P2_1/c", "cell": {"a": 5.071, "b": 8.282, "c": 8.832, "beta": 120.93}, "sites": [["Mg", "2a", 0, 0, 0], ["Mg", "4e", 0.0175, 0.1432, 0.6095], ["P", "4e", 0.3359, 0.6946, 0.3004], ["O", "4e", 0.1878, 0.6371, 0.7408], ["O", "4e", 0.1914, 0.5759, 0.1455], ["O", "4e", 0.2599, 0.6446, 0.4411], ["O", "4e", 0.3226, 0.1995, 0.1262]]}}, "measured": ["Measured at 296 K: a = 5.071 Å, b = 8.282 Å, c = 8.832 Å and β = 120.93° (Hong et al., Acta Crystallographica C, 2010; COD 2017953). The relaxed volume is 7.9% larger. In the measured cell, the relaxed fractional coordinates put every atom within 0.08 Å of its measured place."], "notes_on_the_results": {"notes": ["Relaxed Mg₃(PO₄)₂: space group P2_1/c, 26 atoms in the primitive cell, 13.20 Å³ per atom, 2.54 g/cm³", "Neighbours: Mg1 has 6 O (2 at 2.06, 2 at 2.20 and 2 at 2.27 Å) [MgO₆ octahedron, uneven bonds, angles 80 to 100°]. Mg2 has 5 O at 2.01 to 2.17 Å. P has 4 O (1 at 1.55, 1 at 1.56 and 2 at 1.57 Å). O1, O2 and O3 have 1 P at 1.56 to 1.57 Å and 2 Mg at 2.02 to 2.20 Å. O4 has 1 P at 1.55 Å and 2 Mg at 2.01 and 2.27 Å. The shortest Mg–Mg distance is 3.09 Å.", "Formation energy: −2.472 eV per atom, from hcp Mg (space group P6_3/mmc), black P (space group Cmce; measured enthalpies usually start from red P or else from white P, which lies higher) and O₂ molecules.", "Magnetism: no moments survive from a start with parallel spins.", "Band gap (RPBE): 5.14 eV, indirect, from a point near k = (0, 0, 0.33) to Γ. At their nearest, the two edges' k-points lie 0.27 Å⁻¹ apart. The least direct gap is 5.16 eV, at Γ. Here k is in the reciprocal axes of the conventional cell."]}, "run_times": {"this_calculation": ["RPBE single point (26 atoms, 36 k-points, spin-polarised): 21 s on 4 vCPUs (AMD EPYC).", "RPBE single point (26 atoms, 112 k-points): 8 s on 16 vCPUs (AMD EPYC).", "RPBE relaxation (26 atoms, 36 k-points, 7 steps): 5 s on 16 vCPUs (AMD EPYC).", "RPBE single point with band energies (26 atoms, 36 k-points, bands at 75 k-points): 9 s on 16 vCPUs (AMD EPYC).", "RPBE single point with band energies (26 atoms, 36 k-points, bands at 15 k-points): 9 s on 4 vCPUs (AMD EPYC).", "Together these used 7.9 vCPU-minutes."]}}